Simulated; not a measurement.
{"formula": "Ba6Au2Ga", "space_group": "Fmmm", "property": "magnetic ground state among collinear orders", "method": {"name": "r²SCAN+rVV10", "program": "dft", "known_error": "On metals with no moment on V to Ni or in an f shell in our tests, it told rightly whether a magnet has a net moment or is an antiferromagnet in 4 of 7, gave moments to 7 of 18 that have no magnetic order, and made weak magnets' moments several times too large. Its competing phases and elements may have used any of our builds. Put on one zero, their energies agreed within 0.13 meV per atom in nine of ten, but about one magnetic run in fifty ended in another state."}, "notes": ["The moments are spins alone, and a site's is that within a sphere whose radius is about 0.4 of its atom's shortest bond.", "A label such as Ba1 counts that element's sites, in the structure's order."], "values": {"magnetic_order": "antiferromagnetic", "kind_of_order_is_decided_in_this_method": false, "net_moment_μB_per_formula_unit": 0.0, "site_moments_μB": {"Ba1": [0.01, -0.01], "Ba2": [0.03, -0.03], "Au": [0.03, -0.03], "Ga": [0.2, -0.2]}, "with_spin_orbit": {"sizes_of_spin_moments_μB": {"Ga": 0.23}}, "without_it_on_the_same_k_points": {"sizes_of_spin_moments_μB": {"Ga": 0.24}}}, "structure": {"cell": {"a": 5.737, "b": 15.253, "c": 17.137}, "sites": [["Ba", "8h", 0, 0.3746, 0], ["Ba", "16m", 0, 0.122, 0.1683], ["Au", "8i", 0, 0, 0.3377], ["Ga", "4a", 0, 0, 0]], "relaxed_in": "r²SCAN+rVV10", "starting_structure": "a calculated one from the Alexandria database"}, "ground_state": {"method": "r²SCAN+rVV10", "program": "dft", "energy_above_hull_meV_per_atom": 0}, "notes_on_the_results": {"notes": ["The values with spin–orbit coupling rest on a further run, with no atom moved and the spins started along c. All the others leave it out. A first run with the coupling lost most or all of the spin moments, or their order, so the values with it are from a repeat, which used direct minimisation and ended lower in energy.", "The magnetic order is undecided, since the lowest states are too close to rank with confidence. The values are for one of them. Spins are parallel out to 5.74 Å, and opposed in all of the Ga–Ga pairs at 8.15 Å and in none at 9.04 Å. Each spin is spread over several atoms or lies between them. The spin density's absolute value adds up to 1.91 μB per formula unit, and the moments within atomic spheres, without their signs, to 0.40. The state that counts as parallel spins has a net moment of 0.02 μB per formula unit, though part of that state's own spin density is opposed, so that its absolute value adds up to 0.56. DFT often gives a metal weak moments that the real one lacks, so this one's may not be real.", "This is the lowest state found from 12 collinear starts. With the two compared states relaxed and with the full k-points, this state lies 29 meV per Ga below parallel spins. Most of the moment lies outside the spheres of the atoms that count as magnetic, so these energies aren't couplings between those atoms' spins."]}}